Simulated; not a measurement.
{"formula": "BaPt2SnSb", "space_group": "P2_1/m", "property": "optical response and colour of a metal", "method": {"name": "r²SCAN", "program": "dft", "known_error": "In our tests on 21 metals, its reflectance near 633 nm missed the measured one by 4 percentage points in the median, but by 19 to 28 in copper, TiN and AuAl₂, and in an earlier test by 38 in VN."}, "notes": ["The spectrum is that of independent particles, without local fields or spin–orbit coupling. The free electrons' damping isn't calculated, but taken as 0.1 eV. The transitions between bands are smeared by 0.1 eV, and their lifetimes, which would smooth peaks and dips, are left out.", "A reflectance is a flat surface's at normal incidence, and the colour is that of its mirror reflection in daylight. They and ε are means over polarisations. The film is free-standing and has that mean ε, and the sunlight is AM1.5G. The sphere is far smaller than the wavelength, and a value for a range is a mean over photon energy.", "The lowest plasmon is taken as the first energy at which ε₁ rises through zero with an ε₂ under 2, or under 5 if that zero is sharp. The strongest peak of energy loss can lie far higher. Over 8 eV ε₁ often grazes zero, so the plasmon can be many eV wide, and another zero could have counted. Its energy hasn't been tested against measurement."], "values": {"unscreened_plasma_energy_of_free_electrons_eV": 4.48, "least_unscreened_plasma_energy_over_polarisations_eV": 3.71, "polarisation_of_plasmon_and_onset": "in the direction in which the crystal conducts best", "lowest_plasmon_eV": 12.07, "interband_onset_eV": null, "reflectance_percent": {"450 nm": 33, "550 nm": 51, "633 nm": 60, "650 nm": 61}, "permittivity_at_633_nm": {"ε1": -6.5, "ε2": 12}, "interband_ε2": {"0.5 eV": 41, "0.75 eV": 30, "1 eV": 23, "1.25 eV": 22, "1.5 eV": 20, "2 eV": 11, "3 eV": 7.0, "5 eV": 7.9}, "plasmonic_quality_−ε1/ε2_at_633_nm": 0.53, "colour_CIELAB": {"L*": 77, "a*": 2, "b*": 19, "C*": 19}, "sunlight_absorbed_by_an_opaque_piece_percent": 43, "daylight_through_a_10_nm_film_percent": 41, "width_of_hyperbolic_range_eV": 0.0, "absorption_of_a_small_sphere_in_water_um2_per_um3": {"400 to 700 nm": 26, "700 to 1350 nm": 6.5}, "mean_interband_ε2_from_800_to_2500_nm": 26}, "structure": {"cell": {"a": 4.775, "b": 4.713, "c": 10.746, "beta": 91.37}, "sites": [["Ba", "2e", 0.2416, 0.25, 0.2453], ["Pt", "2e", 0.2582, 0.25, 0.6248], ["Pt", "2e", 0.806, 0.25, 0.0028], ["Sn", "2e", 0.752, 0.25, 0.5003], ["Sb", "2e", 0.2891, 0.25, 0.8793]], "relaxed_in": "r²SCAN", "starting_structure": "a calculated one from the Open Quantum Materials Database"}, "ground_state": {"method": "r²SCAN", "program": "dft", "energy_above_hull_meV_per_atom": 3, "magnetic_order": "none"}, "notes_on_the_results": {"notes": ["The free electrons' plasma energy is 4.48 eV (4.9 along b, 4.8 along a and 3.7 perpendicular to the ab plane). The plasmon is given for light polarised in the direction in which the crystal conducts best. That polarisation's ε₁ first rises through zero at 2.88 eV, but with an ε₂ of 6.8 that is too damped to count as a plasmon. The lowest zero that is sharp, or has little loss, is the plasmon at 12.07 eV.", "Up to 8 eV, the mean ε₂ of the transitions between bands has a local peak of 8.0 at 3.4 eV. For light polarised in the direction in which the crystal conducts best, the ε₂ of the transitions between bands is already over 1 at 0.3 eV, the lowest energy that is looked at, so no onset is given. A clear window, in which it stays under 1 just above the plasmon, is looked for only where the plasmon lies under 5 eV.", "At 633 nm, by axis, ε is −9.1 + 11i at 21° from c, −6.3 + 13i at 19° from a and −4.0 + 13i along b. Depending on the polarisation, the reflectance runs from 54 to 65%, a contrast of 12 points by the unrounded values.", "Between 0.5 and 5 eV, a small sphere of it in water absorbs with its most prominent peak at 2.37 eV, where its cross-section for each volume is 34 μm² per μm³ and ε is −2.1 + 3.9i for the polarisation that absorbs most. By 5 eV that cross-section has risen further, to 48. The sphere's plasmon needs ε₁ near −3.5 and a small ε₂.", "From 6.63 eV to 7.48 eV, ε₁ is negative for one polarisation and positive for another, and that is the widest of several such stretches. But to count as hyperbolic it has to be larger in size than ε₂ in both, and no such range is 0.05 eV wide. Within that stretch it comes nearest at 7.20 eV, where ε is −0.85 + 5.7i along b and 0.75 + 5.3i at 13° from c."]}, "run_times": {"this_property": ["r²SCAN single point with independent-particle optics (10 atoms, 252 k-points, 126-point k-mesh for the optics, 176 bands, k·p interpolation between the k-points): 53 s on 16 vCPUs (AMD EPYC)."]}}